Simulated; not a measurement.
{"formula": "Zr(O2)(SO4)", "space_group": "Pnma", "property": "elastic stiffness", "method": {"name": "r²SCAN, from the stresses under small strains with the atoms relaxed, at 0 K", "program": "dft", "known_error": "In our tests of r²SCAN on semiconductors and insulators without moments, the bulk modulus was typically 6% from the measured one (167 crystals), and the shear modulus 4%, mostly too high (57)."}, "notes": ["The remaining notes are on the crystal's structure and ground state.", "The gap in r²SCAN is typically 20 to 30% too narrow, by our tests."], "caution": "Some of these results are doubtful; see the notes after them.", "structure": {"cell": {"a": 11.405, "b": 5.681, "c": 6.858}, "sites": [["Zr", "4c", 0.0705, 0.25, 0.1661], ["S", "4c", 0.3557, 0.25, 0.9544], ["O", "4c", 0.2525, 0.25, 0.0811], ["O", "4c", 0.4622, 0.25, 0.0749], ["O", "8d", 0.053, 0.0005, 0.9356], ["O", "8d", 0.1469, 0.5387, 0.331]], "relaxed_in": "r²SCAN", "starting_structure": "a calculated one from the Alexandria database"}, "values": {"bulk_modulus_GPa": null, "shear_modulus_GPa": null, "young_modulus_GPa": null, "poisson_ratio": null, "elastically_stable": null, "elastic_constants_GPa": null, "density_g_per_cm3": 3.28}, "ground_state": {"method": "r²SCAN", "program": "dft", "energy_above_hull_meV_per_atom": 91, "magnetic_order": "none"}, "notes_on_the_results": {"notes": ["Two cells with opposite strains lie on average 0.84 meV per atom lower than they would if their stress were linear in the strain, so the stresses give no reliable elastic constants. That happens where the structure is a shallow saddle at 0 K, so that a small strain of either sign tips its atoms off their places.", "A linear fit to the stresses all the same gives, in GPa, C₁₁ = 100, C₁₂ = 62.4, C₁₃ = 28.6, C₂₂ = 187, C₂₃ = 84.1, C₃₃ = 119, C₄₄ = 78.7, C₅₅ = 56.6, C₆₆ = 28.6 (atoms relaxed under strains of about 1%, x along a and y in the plane of a and b). Hill's mean of those gives a bulk modulus of 76.3 GPa and a shear modulus of 44.3 GPa. These numbers may be far off, and don't count as results."]}, "run_times": {"this_property": ["r²SCAN relaxation in a fixed cell for the elastic constants, 7 runs (32 atoms, 48 k-points): from 26 s to 3.1 min (both of those: 7 steps) on 16 vCPUs (Intel Xeon), summing to 8.2 min."]}}